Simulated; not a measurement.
{"formula": "Na2Ge3P3", "space_group": "C2/m", "property": "band gap under pressure", "method": {"name": "r²SCAN, from cells of slightly less and more volume with the shape and atoms relaxed, at 0 K", "program": "dft", "known_error": "In our tests of r²SCAN on nine mostly stiff crystals without moments, the gap's dE/d ln V was on average 1.0 eV from the measured one and its dE/dP 7 meV per GPa, though a soft crystal's error per GPa can be many times that."}, "notes": ["The remaining notes are on the crystal's structure and ground state.", "The gap in r²SCAN is typically 20 to 30% too narrow, by our tests."], "caution": "Some of these results are doubtful; see the notes after them.", "values": {"gap_slope_with_pressure_meV_per_GPa": -25.8, "gap_slope_with_log_volume_eV": 0.8, "least_direct_gap_slope_with_log_volume_eV": 0.96, "hydrostatic_bulk_modulus_GPa": 31.0}, "structure": {"cell": {"a": 17.614, "b": 3.615, "c": 11.374, "beta": 93.06}, "sites": [["Na", "4i", 0.1531, 0, 0.0345], ["Na", "4i", 0.1674, 0, 0.3608], ["Ge", "4i", 0.01, 0, 0.207], ["Ge", "4i", 0.0433, 0, 0.5885], ["Ge", "4i", 0.3273, 0, 0.2376], ["P", "4i", 0.2522, 0, 0.804], ["P", "4i", 0.373, 0, 0.4373], ["P", "4i", 0.4356, 0, 0.1288]], "relaxed_in": "r²SCAN", "starting_structure": "a calculated one from the Open Quantum Materials Database"}, "ground_state": {"method": "r²SCAN", "program": "dft", "energy_above_hull_meV_per_atom": 0, "band_gap_eV": 1.39, "magnetic_order": "none"}, "notes_on_the_results": {"notes": ["With 2% less and more volume (steps of 0.02 in ln V), and the shape and atoms relaxed, the pressure changes by +0.66 and −0.58 GPa, which is a bulk modulus of 31.0 GPa. Each 1% of volume changes a by 0.45%, b by 0.15% and c by 0.41%, and the angles too.", "The r²SCAN gap changes by −16 meV when squeezed and by +16 meV when stretched, so dE/d ln V is 0.80 eV and dE/dP is −25.8 meV per GPa.", "The least direct gap changes by −21 meV when squeezed and by +17 meV when stretched, so its dE/d ln V is 0.96 eV and its dE/dP is −30.9 meV per GPa.", "A slope of under 1 eV in the volume is within the method's error, so even its sign is unsure."]}, "run_times": {"this_property": ["r²SCAN relaxation in a fixed cell, 9 runs (16 atoms, 120 k-points): from 10 s (1 step) to 32 s (6 steps) on 16 vCPUs (AMD EPYC), summing to 3.1 min.", "r²SCAN single point with band energies, 3 runs (16 atoms, 48 k-points): from 8 s (bands at 39 k-points) to 9 s (bands at 40 k-points) on 16 vCPUs (AMD EPYC), summing to 26 s.", "Together these used 57 vCPU-minutes."]}}